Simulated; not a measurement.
{"formula": "LaIrSn3", "space_group": "Pmn2_1", "property": "relaxed structure and formation energy", "method": {"name": "r²SCAN", "program": "dft", "known_error": "On alloys and other crystals with few anions or none in our tests, it missed measured formation enthalpies by 0.05 eV per atom and volumes by 1.5% on average. Its competing phases and elements may have used any of our builds. Put on one zero, their energies agreed within 0.13 meV per atom in nine of ten, but about one magnetic run in fifty ended in another state."}, "notes": ["A learned potential took the relaxation's first steps, and DFT finished it. No distortion of lower symmetry was looked for, except any that an order of spins or orbitals brings, so the crystal may be unstable against one.", "The values with spin–orbit coupling rest on a further run, with no atom moved. All the others leave it out.", "The hull is built from a list of measured and predicted phases of these elements, in the same method. Most of those were relaxed by a learned potential and then loosely by DFT, which in a few left the potential's cell as it was.", "In our tests the cohesive energies of 22 transition metals missed by 0.4 eV per atom on average, and a compound carries its elements' errors in proportion.", "The states at the Fermi level are averaged over about 0.1 eV.", "A label such as Sn1 counts that element's sites, in the structure's order.", "The formation energy is relative to double hcp La, fcc Ir and grey Sn.", "r²SCAN puts grey tin, the reference for Sn, about 0.1 eV per atom too far below white tin, the metal (against the real difference in Mehl et al., arXiv:2010.07168). So a metal's formation energy can be about 0.1 eV too high for each Sn atom, as our fit to measured intermetallics also finds, with a wide scatter. That changes its energy above the hull only where elemental Sn is a competing phase."], "structure": {"cell": {"a": 6.749, "b": 6.096, "c": 6.249}, "sites": [["La", "2a", 0, 0.1354, 0], ["Ir", "2a", 0, 0.6055, 0.2375], ["Sn", "2a", 0, 0.8946, 0.5386], ["Sn", "4b", 0.2408, 0.3353, 0.4376]], "relaxed_in": "r²SCAN", "before_relaxation": {"source": "a calculated one from the Alexandria database", "space_group": "Pmn2_1", "cell": {"a": 6.781, "b": 6.099, "c": 6.288}, "sites": [["La", "2a", 0, 0.137, 0], ["Ir", "2a", 0, 0.6078, 0.2371], ["Sn", "2a", 0, 0.8952, 0.541], ["Sn", "4b", 0.2411, 0.3339, 0.4359]]}}, "values": {"formation_energy_eV_per_atom": -0.626, "energy_above_hull_meV_per_atom": 31, "cohesive_energy_eV_per_atom": 4.79, "band_gap_eV": 0.0, "states_at_fermi_level_per_eV_per_atom": 0.35, "unenhanced_sommerfeld_coefficient_mJ_per_K2_per_mol_of_atoms": 0.84, "density_g_per_cm3": 8.88, "volume_Å3_per_atom": 25.71, "magnetic_order": "none", "formation_energy_with_spin_orbit_eV_per_atom": -0.622, "band_gap_with_spin_orbit_eV": 0.0, "states_at_fermi_level_with_spin_orbit_per_eV_per_atom": 0.32, "dimensions_of_bonding": 3, "is_polar": true, "nearest_neighbours_Å": {"Ir–Sn": 2.58, "La–Ir": 3.23}, "neighbours": {"La": "2 Ir at 3.23 and 3.55 Å and 12 Sn at 3.24 to 4.06 Å", "Ir": "5 Sn (1 at 2.58, 2 at 2.59 and 2 at 2.63 Å) and 2 La at 3.23 and 3.55 Å", "Sn1": "1 Ir at 2.58 Å, 4 Sn (2 at 3.20 and 2 at 3.35 Å) and 4 La (1 at 3.24, 2 at 3.39 and 1 at 3.67 Å)", "Sn2": "2 Ir at 2.59 and 2.63 Å (132° apart), 6 Sn at 3.20 to 3.72 Å and 4 La at 3.38 to 4.06 Å [1 more Sn at 3.83 Å]"}, "lowest_mixture_of_other_formulas": [{"formula": "La2IrSn4", "space_group": "Pnma", "share_of_atoms": 0.382, "formation_energy_eV_per_atom": -0.782, "structure_is_by_analogy": true}, {"formula": "La3Ir4Sn13", "space_group": "Pm-3n", "share_of_atoms": 0.364, "formation_energy_eV_per_atom": -0.564, "structure_is_from": "the Materials Project"}, {"formula": "LaIr2Sn4", "space_group": "Pnma", "share_of_atoms": 0.255, "formation_energy_eV_per_atom": -0.604, "structure_is_by_analogy": true}], "energy_above_that_mixture_meV_per_atom": 31}, "notes_on_the_results": {"notes": ["Another structure of this formula, one built by analogy with a form of LaIrGe₃, in space group I4mm, lies 3 meV per atom below the crystal, which counts as a tie, and its volume is about 2% smaller.", "No lower state came from starting with parallel or opposed spins."]}, "run_times": {"relaxation_and_ground_state": ["The learned potential PET-MAD, first guess at the structure, which DFT may not use (10 atoms): 10 s on 4 vCPUs (AMD EPYC).", "r²SCAN single point, 6 runs (10 atoms): from 14 s (36 k-points, spin-polarised) to 68 s (320 k-points) on 4 vCPUs, summing to 3.4 min.", "r²SCAN single point, 5 runs (spin-polarised, light settings): from 11 s (20 atoms, 64 k-points) to 28 s (20 atoms, 4×4×4 k-mesh) on 16 vCPUs, summing to 1.7 min.", "r²SCAN relaxation, 2 runs (10 atoms): 39 s (320 k-points, 5 steps) and 40 s (150 k-points, 7 steps) on 16 vCPUs (Intel Xeon).", "r²SCAN single point with band energies (10 atoms, 200 k-points, bands at 174 k-points): 18 s on 16 vCPUs (Intel Xeon).", "r²SCAN single point with density of states (10 atoms, 5×5×5 k-mesh, 10×10×10 k-mesh for the density of states): 19 s on 16 vCPUs (Intel Xeon).", "r²SCAN+SOC single point with density of states (10 atoms, 5×5×5 k-mesh, 10×10×10 k-mesh for the density of states): 69 s on 16 vCPUs (Intel Xeon).", "Together these used 91 vCPU-minutes."]}}